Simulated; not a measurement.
{"formula": "Hf2Co4P3", "space_group": "P-62m", "property": "relaxed structure and formation energy", "method": {"name": "r²SCAN", "program": "dft", "known_error": "On magnetic metals in our tests, it missed measured formation enthalpies by 0.08 eV per atom and volumes by 2% on average. Its competing phases and elements may have used any of our builds. Put on one zero, their energies agreed within 0.13 meV per atom in nine of ten, but about one magnetic run in fifty ended in another state."}, "notes": ["A learned potential took the relaxation's first steps, and DFT finished it. No distortion of lower symmetry was looked for, except any that an order of spins or orbitals brings, so the crystal may be unstable against one.", "The values with spin–orbit coupling rest on a further run, with no atom moved and the spins started along c. All the others leave it out.", "The hull is built from a list of measured and predicted phases of these elements, in the same method. Most of those were relaxed by a learned potential and then loosely by DFT, which in a few left the potential's cell as it was.", "In our tests the cohesive energies of 22 transition metals missed by 0.4 eV per atom on average, and a compound carries its elements' errors in proportion.", "The states at the Fermi level are averaged over about 0.1 eV.", "A label such as Hf1 counts that element's sites, in the structure's order.", "The formation energy is relative to hcp Hf, ferromagnetic fcc Co (lower in r²SCAN than its usual form) and black P (measured enthalpies usually start from red P or else from white P, which lies higher).", "Our list of phases has no other structure of this formula, so none was compared.", "r²SCAN puts the magnetic metals Cr, Fe and Co too low in energy beside many of their compounds, so one that has been made can seem unstable, most of all where that element is among its competing phases. In our tests, the formation energies of CoSb, Co₂P, Zr₂Co, HfCo₂, FeGe, FeSi and Cr₃Si lay about 0.1 to 0.2 eV per atom above measured ones, but those of Pt's alloys with Cr or Fe (CrPt₃, FePt, FePt₃ and Fe₃Pt) lay about as far below.", "r²SCAN can give a metal moments that are too large, or that the real one lacks, and can choose the wrong order."], "caution": "Some of these results are doubtful; see the notes after them.", "structure": {"cell": {"a": 11.957, "c": 3.622}, "sites": [["Hf", "2c", "1/3", "2/3", 0], ["Hf", "3f", 0.4434, 0, 0], ["Hf", "3g", 0.8254, 0, 0.5], ["Co", "1a", 0, 0, 0], ["Co", "3g", 0.2781, 0, 0.5], ["Co", "6j", 0.1798, 0.3727, 0], ["Co", "6k", 0.127, 0.6439, 0.5], ["P", "3f", 0.1753, 0, 0], ["P", "3f", 0.6551, 0, 0], ["P", "6k", 0.1737, 0.482, 0.5]], "relaxed_in": "r²SCAN", "before_relaxation": {"source": "a calculated one from the Materials Project", "space_group": "P-62m", "cell": {"a": 11.947, "c": 3.616}, "sites": [["Hf", "2c", "1/3", "2/3", 0], ["Hf", "3f", 0.4435, 0, 0], ["Hf", "3g", 0.8259, 0, 0.5], ["Co", "1a", 0, 0, 0], ["Co", "3g", 0.2785, 0, 0.5], ["Co", "6j", 0.1797, 0.3727, 0], ["Co", "6k", 0.1269, 0.6439, 0.5], ["P", "3f", 0.1753, 0, 0], ["P", "3f", 0.6555, 0, 0], ["P", "6k", 0.1738, 0.4823, 0.5]]}}, "values": {"formation_energy_eV_per_atom": -0.943, "energy_above_hull_meV_per_atom": 0, "cohesive_energy_eV_per_atom": 5.59, "band_gap_eV": 0.0, "states_at_fermi_level_per_eV_per_atom": 0.36, "unenhanced_sommerfeld_coefficient_mJ_per_K2_per_mol_of_atoms": 0.85, "density_g_per_cm3": 10.16, "volume_Å3_per_atom": 12.46, "magnetic_order": "ferromagnetic", "kind_of_order_is_decided_in_this_method": false, "net_moment_μB_per_formula_unit": 0.52, "formation_energy_with_spin_orbit_eV_per_atom": -0.942, "band_gap_with_spin_orbit_eV": 0.0, "states_at_fermi_level_with_spin_orbit_per_eV_per_atom": 0.37, "dimensions_of_bonding": 3, "is_polar": false, "nearest_neighbours_Å": {"Co–P": 2.1, "Hf–P": 2.53}, "neighbours": {"Hf1": "6 P at 2.75 Å, 9 Co (6 at 2.96 and 3 at 3.04 Å) and 5 Hf (3 at 3.52 and 2 at 3.62 Å) [HfP₆ trigonal prism]", "Hf2": "5 P (1 at 2.53 and 4 at 2.62 Å), 8 Co (2 at 2.67, 2 at 2.68 and 4 at 2.77 Å) and 4 Hf (2 at 3.52 and 2 at 3.62 Å) [1 more P at 3.21 Å]", "Hf3": "6 P (2 at 2.72 and 4 at 2.77 Å) and 10 Co at 2.76 to 3.21 Å [HfP₆ trigonal prism; 2 more P at 3.68 Å]", "Co1": "3 P at 2.10 Å and 6 Hf at 2.76 Å [CoP₃ trigonal plane]", "Co2 and Co3": "4 P at 2.16 to 2.28 Å, 4 Co at 2.58 to 2.60 Å and 4 Hf at 2.67 to 3.04 Å [CoP₄ tetrahedron, angles 104 to 113°]", "Co4": "4 P (1 at 2.17, 1 at 2.27 and 2 at 2.41 Å), 3 Co (2 at 2.58 and 1 at 2.63 Å) and 5 Hf (2 at 2.77, 2 at 2.96 and 1 at 3.21 Å) [CoP₄ tetrahedron, uneven bonds, angles 97 to 119°]", "P1": "5 Co (1 at 2.10, 2 at 2.19 and 2 at 2.26 Å) and 4 Hf at 2.77 Å", "P2": "6 Co (2 at 2.16 and 4 at 2.41 Å) and 3 Hf (1 at 2.53 and 2 at 2.72 Å)", "P3": "5 Co at 2.17 to 2.28 Å and 4 Hf (2 at 2.62 and 2 at 2.75 Å)"}, "lowest_mixture_of_other_formulas": [{"formula": "HfCoP", "space_group": "Pnma", "share_of_atoms": 0.533, "formation_energy_eV_per_atom": -1.098, "structure_is_from": "the Materials Project"}, {"formula": "Hf2Co12P7", "space_group": "P-6", "share_of_atoms": 0.467, "formation_energy_eV_per_atom": -0.701, "structure_is_by_analogy": true}], "energy_above_that_mixture_meV_per_atom": -31}, "measured": ["Measured at an unlisted temperature: a = 12.056 Å and c = 3.625 Å (Monatshefte für Chemie 99, 566, 1968; COD 1537325). The relaxed volume is 1.7% smaller. Only the cell is compared, since that entry's coordinates are uncertain.", "Measured: volume 12.67 Å³/atom (diffraction)."], "notes_on_the_results": {"notes": ["Another state ties with parallel spins, which are shown by convention.", "Through its 6 P, Hf1 shares faces with 2 Hf, edges with 3 Hf and 9 Co, and corners with 6 Hf (Hf–P–Hf 140°) and 12 Co. Through its 5 P, Hf2 shares edges with 4 Hf and 8 Co, and corners with 6 Hf (Hf–P–Hf 138 to 140°) and 10 Co. Through its 6 P, Hf3 shares faces with 2 Hf, edges with 2 Hf and 10 Co, and corners with 6 Hf (Hf–P–Hf 135 to 138°) and 12 Co. Through its 3 to 4 P, each Co shares edges with 4 to 6 Hf and 0 to 4 Co, and corners with 0 to 8 Hf and 8 to 12 Co (Co–P–Co 97 to 136°).", "The relaxed crystal is itself among the listed phases, one from the Materials Project, and the Materials Project or the COD lists a sample in its space group.", "The magnetic order is undecided, since the lowest states are too close to rank with confidence."]}, "run_times": {"relaxation_and_ground_state": ["The learned potential PET-OMat, first guess at the structure, which DFT may not use (36 atoms): 13 s on 4 vCPUs (Intel Xeon).", "r²SCAN single point (36 atoms, 28 k-points, spin-polarised): 1.7 min on 4 vCPUs (AMD EPYC).", "r²SCAN single point, 64 runs: from 26 s (36 atoms, 176 k-points, light settings) to 16 min (72 atoms, 96 k-points, spin-polarised, light settings) on 16 vCPUs (AMD EPYC), summing to 3.4 h.", "r²SCAN relaxation (36 atoms, 160 k-points, spin-polarised, 5 steps): 1.9 min on 16 vCPUs (AMD EPYC).", "r²SCAN single point with band energies, 2 runs (36 atoms, 504 k-points, spin-polarised): 2.0 min (bands at 19 k-points) and 3.2 min (bands at 70 k-points) on 16 vCPUs (AMD EPYC).", "r²SCAN single point with density of states (36 atoms, 72 k-points, 576-point k-mesh for the density of states, spin-polarised): 63 s on 16 vCPUs (AMD EPYC).", "r²SCAN+SOC single point with density of states (36 atoms, 72 k-points, 576-point k-mesh for the density of states): 5.3 min on 16 vCPUs (AMD EPYC).", "Together these used 59 vCPU-hours."]}}